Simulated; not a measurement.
{"formula": "Ti8Ir2Ga", "space_group": "C2/m", "property": "relaxed structure and formation energy", "method": {"name": "r²SCAN", "program": "dft", "known_error": "On alloys and other crystals with few anions or none in our tests, it missed measured formation enthalpies by 0.05 eV per atom and volumes by 1.5% on average. Its competing phases and elements may have used any of our builds. Put on one zero, their energies agreed within 0.13 meV per atom in nine of ten, but about one magnetic run in fifty ended in another state."}, "notes": ["A learned potential took the relaxation's first steps, and DFT finished it. No distortion of lower symmetry was looked for, except any that an order of spins or orbitals brings, so the crystal may be unstable against one.", "The values with spin–orbit coupling rest on a further run, with no atom moved and the spins started along c. All the others leave it out.", "The hull is built from a list of measured and predicted phases of these elements, in the same method. Most of those were relaxed by a learned potential and then loosely by DFT, which in a few left the potential's cell as it was.", "In our tests the cohesive energies of 22 transition metals missed by 0.4 eV per atom on average, and a compound carries its elements' errors in proportion.", "The states at the Fermi level are averaged over about 0.1 eV.", "A label such as Ti1 counts that element's sites, in the structure's order.", "The formation energy is relative to ω-Ti (lower in r²SCAN than its usual form), fcc Ir and α-Ga.", "Our list of phases has no other structure of this formula, so none was compared.", "r²SCAN can give a metal moments that are too large, or that the real one lacks, and can choose the wrong order."], "structure": {"cell": {"a": 13.23, "b": 4.389, "c": 6.934, "beta": 119.93}, "sites": [["Ti", "4i", 0.0937, 0, 0.4576], ["Ti", "4i", 0.1854, 0, 0.9265], ["Ti", "4i", 0.3593, 0, 0.8074], ["Ti", "4i", 0.445, 0, 0.2725], ["Ir", "4i", 0.2729, 0, 0.3663], ["Ga", "2a", 0, 0, 0]], "relaxed_in": "r²SCAN", "before_relaxation": {"source": "a calculated one from the Alexandria database", "space_group": "C2/m", "cell": {"a": 13.144, "b": 4.443, "c": 6.928, "beta": 119.69}, "sites": [["Ti", "4i", 0.0933, 0, 0.4573], ["Ti", "4i", 0.1888, 0, 0.9291], ["Ti", "4i", 0.3616, 0, 0.8093], ["Ti", "4i", 0.4431, 0, 0.2729], ["Ir", "4i", 0.2732, 0, 0.3658], ["Ga", "2a", 0, 0, 0]]}}, "values": {"formation_energy_eV_per_atom": -0.515, "energy_above_hull_meV_per_atom": 57, "cohesive_energy_eV_per_atom": 5.48, "band_gap_eV": 0.0, "states_at_fermi_level_per_eV_per_atom": 0.65, "unenhanced_sommerfeld_coefficient_mJ_per_K2_per_mol_of_atoms": 1.53, "density_g_per_cm3": 7.97, "volume_Å3_per_atom": 15.86, "magnetic_order": "antiferromagnetic", "kind_of_order_is_decided_in_this_method": true, "net_moment_μB_per_formula_unit": 0.0, "formation_energy_with_spin_orbit_eV_per_atom": -0.514, "band_gap_with_spin_orbit_eV": 0.0, "states_at_fermi_level_with_spin_orbit_per_eV_per_atom": 0.66, "dimensions_of_bonding": 3, "is_polar": false, "nearest_neighbours_Å": {"Ti–Ti": 2.65, "Ti–Ir": 2.66, "Ti–Ga": 2.74}, "neighbours": {"Ti1": "3 Ir (2 at 2.70 and 1 at 2.74 Å), 1 Ga at 2.77 Å and 10 Ti at 2.80 to 3.30 Å", "Ti2": "10 Ti at 2.65 to 3.30 Å, 3 Ir (1 at 2.67 and 2 at 3.22 Å) and 1 Ga at 2.74 Å", "Ti3": "3 Ir (1 at 2.68 and 2 at 2.69 Å), 2 Ga at 2.75 Å and 9 Ti at 2.81 to 3.33 Å", "Ti4": "2 Ir at 2.66 and 3.30 Å, 10 Ti at 2.71 to 3.09 Å and 2 Ga at 3.21 Å", "Ir": "11 Ti (8 at 2.66 to 2.74 and 3 at 3.22 to 3.30 Å), 2 Ir at 3.12 Å and 1 Ga at 3.21 Å", "Ga": "12 Ti (8 at 2.74 to 2.77 and 4 at 3.21 Å) and 2 Ir at 3.21 Å"}, "lowest_mixture_of_other_formulas": [{"formula": "Ti3Ir", "space_group": "Pm-3n", "share_of_atoms": 0.727, "formation_energy_eV_per_atom": -0.614, "structure_is_from": "the Materials Project"}, {"formula": "Ti2Ga", "space_group": "P6_3/mmc", "share_of_atoms": 0.273, "formation_energy_eV_per_atom": -0.46, "structure_is_from": "the Materials Project"}], "energy_above_that_mixture_meV_per_atom": 57}, "run_times": {"relaxation_and_ground_state": ["The learned potential PET-MAD, first guess at the structure, which DFT may not use (11 atoms): 11 s on 4 vCPUs (AMD EPYC).", "r²SCAN single point, 2 runs (11 atoms): 14 s (48 k-points, spin-polarised) and 21 s (200 k-points, light settings) on 4 vCPUs (Intel Xeon).", "r²SCAN single point, 34 runs (spin-polarised): from 9 s (11 atoms, 200 k-points, light settings) to 1.7 min (22 atoms, 120 k-points, light settings) on 16 vCPUs, summing to 18 min.", "r²SCAN relaxation, 5 runs (spin-polarised): from 42 s (22 atoms, 135 k-points, 7 steps) to 80 s (11 atoms, 240 k-points, 13 steps) on 16 vCPUs, summing to 4.7 min.", "r²SCAN single point, 3 runs (spin-polarised, light settings): from 91 s (11 atoms, 200 k-points) to 5.5 min (22 atoms, 120 k-points) on 16 vCPUs, summing to 12 min.", "r²SCAN single point with band energies (22 atoms, 288 k-points, bands at 207 k-points, spin-polarised): 1.7 min on 16 vCPUs (AMD EPYC).", "r²SCAN single point with density of states (22 atoms, 72 k-points, 576-point k-mesh for the density of states, spin-polarised): 43 s on 16 vCPUs (AMD EPYC).", "r²SCAN+SOC single point with density of states (22 atoms, 72 k-points, 576-point k-mesh for the density of states): 3.2 min on 16 vCPUs (AMD EPYC).", "Together these used 11 vCPU-hours."]}}